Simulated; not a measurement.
{"series": "A free film of a compound in the phase tetragonal (P4₂/nmc) with (110) faces, 6 layers of cations thick, in a 1×2 cell, at its crystal's own lattice, bare", "what_changes": "the compound", "about": "These values are gathered from the members' own records, and the series may have further members that aren't given here. A pair of members is compared in the methods that have both. The methods disagree on it if two put it in opposite orders, each by more than any stated margin, and it's otherwise too close to tell if one is within that margin. Signs are counted likewise. A percentage is null where the mean size is within the margin. Agreement between methods doesn't show that they're right.", "quantities": [{"quantity": "the mean surface energy of its two faces, in J/m²", "methods_and_checks": ["Single points, in VASP unless another code is named, on r²SCAN+rVV10 structures that the learned potential PET-MAD searched, at 0 K with static nuclei. One-shot HSE06 is HSE06's energy and levels on r²SCAN+rVV10's orbitals, without self-consistency. r²SCAN+rVV10's bare surface energies, as means over Wulff shapes, against 17 measured on oxides, nearly all by calorimetry on powders: 28% off on average (our mark is 25%), and 7 are too large in size; the changes between them are 79% off (mark 50%), and 37 of 49 go the right way. This missed our marks. The measurements disagree too: monoclinic ZrO2 has 3.45 J/m² by its heat of solution (Radha et al., 2009), and 1.93 by that of adsorbing water (Drazin and Castro, 2015). r²SCAN+rVV10's shifts of the outer atoms, against 18 from diffraction on TiO2, Al2O3, MgO and ZnO: 64% off on average (our mark is 40%), and 12 are too large in size; 16 of 18 have the right sign. This missed our marks. A search with twice the effort, from another seed, found a lower form, by over 0.02 J/m², in 0 of 40 bare films that keep their phase. The largest gain was 0.00 J/m², or 0% of their mean surface energy. The records give the forms so found, but a film with no such start may have missed as much."], "members": [{"member": "HfO2", "note": "It keeps its phase only while its symmetry is held.", "r²SCAN+rVV10": 2.204, "r²SCAN": 1.925, "PBEsol": 1.814, "LDA": 2.09, "one-shot HSE06": 1.763, "HSE06": 1.76}, {"member": "ZrO2", "note": "It keeps its phase only while its symmetry is held.", "r²SCAN+rVV10": 2.051, "r²SCAN": 1.794, "PBEsol": 1.685, "LDA": 1.963, "one-shot HSE06": 1.657, "HSE06": 1.656}, {"member": "Hf0.5Zr0.5O2", "note": "It keeps its phase only while its symmetry is held. It isn't the lowest form, as in the face's smallest cell a film that we count as having left this phase lies 0.55 J/m² lower in r²SCAN+rVV10.", "r²SCAN+rVV10": 2.106, "r²SCAN": 1.837, "PBEsol": 1.735, "LDA": 2.014, "one-shot HSE06": 1.692, "HSE06": 1.69}], "agreement": {"margin": 0.02, "all methods": {"on_each_member's_sign": {"agree": 3, "disagree": 0}, "on_each_pair's_order": {"agree": 3, "disagree": 0}}, "r²SCAN against r²SCAN+rVV10": {"on_each_member's_sign": {"agree": 3, "disagree": 0}, "on_each_pair's_order": {"agree": 3, "disagree": 0}, "mean_difference": -0.268, "mean_absolute_difference_as_percent_of_the_mean_size": 12.7, "mean_absolute_difference_in_changes_between_members_as_percent_of_their_mean_size": 14.4}, "PBEsol against r²SCAN+rVV10": {"on_each_member's_sign": {"agree": 3, "disagree": 0}, "on_each_pair's_order": {"agree": 3, "disagree": 0}, "mean_difference": -0.376, "mean_absolute_difference_as_percent_of_the_mean_size": 17.7, "mean_absolute_difference_in_changes_between_members_as_percent_of_their_mean_size": 15.7}, "LDA against r²SCAN+rVV10": {"on_each_member's_sign": {"agree": 3, "disagree": 0}, "on_each_pair's_order": {"agree": 3, "disagree": 0}, "mean_difference": -0.098, "mean_absolute_difference_as_percent_of_the_mean_size": 4.6, "mean_absolute_difference_in_changes_between_members_as_percent_of_their_mean_size": 17.0}, "one-shot HSE06 against r²SCAN+rVV10": {"on_each_member's_sign": {"agree": 3, "disagree": 0}, "on_each_pair's_order": {"agree": 3, "disagree": 0}, "mean_difference": -0.416, "mean_absolute_difference_as_percent_of_the_mean_size": 19.6, "mean_absolute_difference_in_changes_between_members_as_percent_of_their_mean_size": 30.7}, "HSE06 against r²SCAN+rVV10": {"on_each_member's_sign": {"agree": 3, "disagree": 0}, "on_each_pair's_order": {"agree": 3, "disagree": 0}, "mean_difference": -0.418, "mean_absolute_difference_as_percent_of_the_mean_size": 19.7, "mean_absolute_difference_in_changes_between_members_as_percent_of_their_mean_size": 32.0}}}, {"quantity": "the film's energy over the compound's usual crystal, in meV per cation", "methods_and_checks": ["Single points, in VASP unless another code is named, on r²SCAN+rVV10 structures that the learned potential PET-MAD searched, at 0 K with static nuclei. One-shot HSE06 is HSE06's energy and levels on r²SCAN+rVV10's orbitals, without self-consistency. r²SCAN+rVV10's bare surface energies, as means over Wulff shapes, against 17 measured on oxides, nearly all by calorimetry on powders: 28% off on average (our mark is 25%), and 7 are too large in size; the changes between them are 79% off (mark 50%), and 37 of 49 go the right way. This missed our marks. The measurements disagree too: monoclinic ZrO2 has 3.45 J/m² by its heat of solution (Radha et al., 2009), and 1.93 by that of adsorbing water (Drazin and Castro, 2015). r²SCAN+rVV10's shifts of the outer atoms, against 18 from diffraction on TiO2, Al2O3, MgO and ZnO: 64% off on average (our mark is 40%), and 12 are too large in size; 16 of 18 have the right sign. This missed our marks. A search with twice the effort, from another seed, found a lower form, by over 0.02 J/m², in 0 of 40 bare films that keep their phase. The largest gain was 0.00 J/m², or 0% of their mean surface energy. The records give the forms so found, but a film with no such start may have missed as much."], "members": [{"member": "HfO2", "note": "It keeps its phase only while its symmetry is held.", "r²SCAN+rVV10": 724.0, "r²SCAN": 668.3, "PBEsol": 625.6, "LDA": 679.9, "one-shot HSE06": 632.4, "HSE06": 630.8}, {"member": "ZrO2", "note": "It keeps its phase only while its symmetry is held.", "r²SCAN+rVV10": 625.3, "r²SCAN": 573.4, "PBEsol": 542.3, "LDA": 594.9, "one-shot HSE06": 552.5, "HSE06": 551.1}, {"member": "Hf0.5Zr0.5O2", "note": "It keeps its phase only while its symmetry is held. It isn't the lowest form, as in the face's smallest cell a film that we count as having left this phase lies 0.55 J/m² lower in r²SCAN+rVV10.", "r²SCAN+rVV10": 669.3, "r²SCAN": 615.2, "PBEsol": 580.1, "LDA": 634.1, "one-shot HSE06": 587.6, "HSE06": 585.8}], "agreement": {"margin": 3.0, "all methods": {"on_each_member's_sign": {"agree": 3, "disagree": 0}, "on_each_pair's_order": {"agree": 3, "disagree": 0}}, "r²SCAN against r²SCAN+rVV10": {"on_each_member's_sign": {"agree": 3, "disagree": 0}, "on_each_pair's_order": {"agree": 3, "disagree": 0}, "mean_difference": -53.9, "mean_absolute_difference_as_percent_of_the_mean_size": 8.0, "mean_absolute_difference_in_changes_between_members_as_percent_of_their_mean_size": 3.9}, "PBEsol against r²SCAN+rVV10": {"on_each_member's_sign": {"agree": 3, "disagree": 0}, "on_each_pair's_order": {"agree": 3, "disagree": 0}, "mean_difference": -90.2, "mean_absolute_difference_as_percent_of_the_mean_size": 13.4, "mean_absolute_difference_in_changes_between_members_as_percent_of_their_mean_size": 15.6}, "LDA against r²SCAN+rVV10": {"on_each_member's_sign": {"agree": 3, "disagree": 0}, "on_each_pair's_order": {"agree": 3, "disagree": 0}, "mean_difference": -36.6, "mean_absolute_difference_as_percent_of_the_mean_size": 5.4, "mean_absolute_difference_in_changes_between_members_as_percent_of_their_mean_size": 13.9}, "one-shot HSE06 against r²SCAN+rVV10": {"on_each_member's_sign": {"agree": 3, "disagree": 0}, "on_each_pair's_order": {"agree": 3, "disagree": 0}, "mean_difference": -82.0, "mean_absolute_difference_as_percent_of_the_mean_size": 12.2, "mean_absolute_difference_in_changes_between_members_as_percent_of_their_mean_size": 19.0}, "HSE06 against r²SCAN+rVV10": {"on_each_member's_sign": {"agree": 3, "disagree": 0}, "on_each_pair's_order": {"agree": 3, "disagree": 0}, "mean_difference": -83.6, "mean_absolute_difference_as_percent_of_the_mean_size": 12.4, "mean_absolute_difference_in_changes_between_members_as_percent_of_their_mean_size": 19.3}}}, {"quantity": "the film's gap, in eV", "methods_and_checks": ["Single points, in VASP unless another code is named, on r²SCAN+rVV10 structures that the learned potential PET-MAD searched, at 0 K with static nuclei. One-shot HSE06 is HSE06's energy and levels on r²SCAN+rVV10's orbitals, without self-consistency. The crystals' ionisation energies in HSE06, one-shot or self-consistent, against 9 from photoemission on oxides and GaN: 7% off on average (our mark is 10%), and 3 are too large in size; the changes between them are 71% off (mark 50%), and 24 of 27 go the right way. This missed our marks. A search with twice the effort, from another seed, found a lower form, by over 0.02 J/m², in 0 of 40 bare films that keep their phase. The largest gain was 0.00 J/m², or 0% of their mean surface energy. The records give the forms so found, but a film with no such start may have missed as much. One-shot gaps are wider than self-consistent ones by 10% in TiO2, 32% in CeO2, and within 5% of them in our other compounds that had both."], "members": [{"member": "HfO2", "note": "It keeps its phase only while its symmetry is held.", "r²SCAN+rVV10": 4.25, "one-shot HSE06": 5.44, "HSE06": 5.31}, {"member": "ZrO2", "note": "It keeps its phase only while its symmetry is held.", "r²SCAN+rVV10": 4.05, "one-shot HSE06": 5.27, "HSE06": 5.15}, {"member": "Hf0.5Zr0.5O2", "note": "It keeps its phase only while its symmetry is held. It isn't the lowest form, as in the face's smallest cell a film that we count as having left this phase lies 0.55 J/m² lower in r²SCAN+rVV10.", "r²SCAN+rVV10": 4.12, "one-shot HSE06": 5.35, "HSE06": 5.23}], "agreement": {"margin": 0.05, "all methods": {"on_each_member's_sign": {"agree": 3, "disagree": 0}, "on_each_pair's_order": {"agree": 3, "disagree": 0}}, "one-shot HSE06 against r²SCAN+rVV10": {"on_each_member's_sign": {"agree": 3, "disagree": 0}, "on_each_pair's_order": {"agree": 3, "disagree": 0}, "mean_difference": 1.21, "mean_absolute_difference_as_percent_of_the_mean_size": 29.3, "mean_absolute_difference_in_changes_between_members_as_percent_of_their_mean_size": 20.0}, "HSE06 against r²SCAN+rVV10": {"on_each_member's_sign": {"agree": 3, "disagree": 0}, "on_each_pair's_order": {"agree": 3, "disagree": 0}, "mean_difference": 1.09, "mean_absolute_difference_as_percent_of_the_mean_size": 26.3, "mean_absolute_difference_in_changes_between_members_as_percent_of_their_mean_size": 25.0}}}, {"quantity": "the crystal's ionisation energy through the film's faces, as their mean, in eV", "methods_and_checks": ["Single points, in VASP unless another code is named, on r²SCAN+rVV10 structures that the learned potential PET-MAD searched, at 0 K with static nuclei. One-shot HSE06 is HSE06's energy and levels on r²SCAN+rVV10's orbitals, without self-consistency. The crystals' ionisation energies in HSE06, one-shot or self-consistent, against 9 from photoemission on oxides and GaN: 7% off on average (our mark is 10%), and 3 are too large in size; the changes between them are 71% off (mark 50%), and 24 of 27 go the right way. This missed our marks. A search with twice the effort, from another seed, found a lower form, by over 0.02 J/m², in 0 of 40 bare films that keep their phase. The largest gain was 0.00 J/m², or 0% of their mean surface energy. The records give the forms so found, but a film with no such start may have missed as much. One-shot gaps are wider than self-consistent ones by 10% in TiO2, 32% in CeO2, and within 5% of them in our other compounds that had both."], "members": [{"member": "HfO2", "note": "It keeps its phase only while its symmetry is held.", "r²SCAN+rVV10": 8.57, "one-shot HSE06": 9.29, "HSE06": 9.31}, {"member": "ZrO2", "note": "It keeps its phase only while its symmetry is held.", "r²SCAN+rVV10": 8.4, "one-shot HSE06": 9.12, "HSE06": 9.14}, {"member": "Hf0.5Zr0.5O2", "note": "It keeps its phase only while its symmetry is held. It isn't the lowest form, as in the face's smallest cell a film that we count as having left this phase lies 0.55 J/m² lower in r²SCAN+rVV10.", "r²SCAN+rVV10": 8.5, "one-shot HSE06": 9.21, "HSE06": 9.23}], "agreement": {"margin": 0.05, "all methods": {"on_each_member's_sign": {"agree": 3, "disagree": 0}, "on_each_pair's_order": {"agree": 3, "disagree": 0}}, "one-shot HSE06 against r²SCAN+rVV10": {"on_each_member's_sign": {"agree": 3, "disagree": 0}, "on_each_pair's_order": {"agree": 3, "disagree": 0}, "mean_difference": 0.717, "mean_absolute_difference_as_percent_of_the_mean_size": 8.4, "mean_absolute_difference_in_changes_between_members_as_percent_of_their_mean_size": 5.9}, "HSE06 against r²SCAN+rVV10": {"on_each_member's_sign": {"agree": 3, "disagree": 0}, "on_each_pair's_order": {"agree": 3, "disagree": 0}, "mean_difference": 0.737, "mean_absolute_difference_as_percent_of_the_mean_size": 8.7, "mean_absolute_difference_in_changes_between_members_as_percent_of_their_mean_size": 5.9}}}, {"quantity": "the mean surface stress, in N/m", "methods_and_checks": ["Single points, in VASP unless another code is named, on r²SCAN+rVV10 structures that the learned potential PET-MAD searched, at 0 K with static nuclei. One-shot HSE06 is HSE06's energy and levels on r²SCAN+rVV10's orbitals, without self-consistency. It hasn't been checked against measurements. A search with twice the effort, from another seed, found a lower form, by over 0.02 J/m², in 0 of 40 bare films that keep their phase. The largest gain was 0.00 J/m², or 0% of their mean surface energy. The records give the forms so found, but a film with no such start may have missed as much."], "members": [{"member": "HfO2", "note": "It keeps its phase only while its symmetry is held.", "r²SCAN+rVV10": 0.38}, {"member": "ZrO2", "note": "It keeps its phase only while its symmetry is held.", "r²SCAN+rVV10": 0.5}, {"member": "Hf0.5Zr0.5O2", "note": "It keeps its phase only while its symmetry is held. It isn't the lowest form, as in the face's smallest cell a film that we count as having left this phase lies 0.55 J/m² lower in r²SCAN+rVV10.", "r²SCAN+rVV10": 0.54}]}]}